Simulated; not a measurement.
{"material": "amorphous B₂O₃ on monolayer MoTe₂", "family": "amorphous insulators on monolayer channels", "design": {"channel": "MoTe2", "host": "B", "guest": null, "share": 0.3, "nitrogen": 0}, "what": "band alignment of amorphous B₂O₃ and monolayer MoTe₂, as the mean of 16 stacks", "method": "A stack is periodic, with one perfect trigonal prismatic sheet of 12 formula units between the two faces of a film of the insulator. The film was melted and quenched alone by the learned potential PET-MAD, with every mass set to 25 u, and four hydrogens on each face, which extra anions balance (two H₂O in an oxide). Restraints kept it within 21 Å, the anions apart, and each hydrogen on an anion near its face. That potential, with D3's dispersion, laid the sheet on the film and set the stack's height. Then r²SCAN+rVV10 relaxed its atoms for up to about eight steps at Γ, and r²SCAN at one other k-point lined up the sheet and the film's middle by the potentials at their atoms. The insulator's edges are medians over 6 cells of the glass alone, which PET-MAD quenched and r²SCAN relaxed. They are from PBE0 with 1/ε∞ of exact exchange, in one snapshot of PET-MAD's zero-point and 300 K vibrations. The sheet is cut from the 2H crystal, as r²SCAN+rVV10 relaxes that. Its edges are the free sheet's in HSE06, each moved as spin–orbit coupling moves r²SCAN's. The code is our DFT code, but for the crystal, the spin–orbit shifts and the glass's ε∞, which are VASP's. The optical permittivity is from r²SCAN in VASP.", "check_against_measurements": {"summary": "This method failed its check, against 20 barriers for holes by photoemission on MoS₂ and WS₂ of one or more layers. A change of insulator was 1.31 eV off (root mean square), where 0.5 was allowed and predicting no change gives 1.28. The values were 1.0 eV off, and the worst, one each of TiO₂ and ZnO, 2.5 eV. Three changes of channel on silica were 0.95 eV off, against 0.57. Six conduction edges by internal photoemission were from 0.4 eV too low to 1.4 eV too high. These figures are from before hydrogen was tethered to the anions in the melt. The channel's gap, which the barrier for electrons subtracts, is unchecked, as are the density, the permittivity and the bonds.", "properties": {}}, "caveats": ["The barriers rest on the dipoles of the film's faces, which the potential and the assumed amount of hydrogen set, and the standard errors leave that out. The potential feels no long-range field, and nothing keeps a film unpolarised. So a stack's barriers are for the film's middle, between faces whose own can differ by 2 eV. An insulator that is grown on a sheet may meet it quite differently, and its screening of the sheet's gap isn't included.", "A stack has a gap if r²SCAN gives it over 0.3 eV at its one k-point. The others are averaged in, and the mean is unsound if they are the majority.", "By our own rule, a cell is partly crystallised if its cations' strongest Bragg peak is over half a perfect crystal's. Glassy ones have 0.15 to 0.4 of it, and some lie between.", "The hybrid's gaps of these glasses can miss those of real films by about 2 eV either way. Silica's is 9.9 eV against a measured 8.9 (Afanas'ev and Stesmans, 2000).", "The quick quench leaves defects in some films, such as molecules of water, or silicon with under four anions."], "percent_of_stacks_with_a_gap": 100.0, "channel_gap_ev": 1.373, "values": {"electron_barrier_ev": 3.037, "hole_barrier_ev": 5.974, "insulator_gap_ev": 10.383, "density_g_cm3": 1.553, "optical_permittivity": 1.93}, "standard_errors_of_sampling": {"electron_barrier_ev": 0.17, "hole_barrier_ev": 0.211, "insulator_gap_ev": 0.211, "density_g_cm3": 0.052, "optical_permittivity": 0.038}, "standard_deviation_between_stacks_ev": 0.601, "with_the_glass_edges_from": {"r2scan": {"electron_barrier_ev": 1.942, "hole_barrier_ev": 3.285}, "hse06": {"electron_barrier_ev": 2.062, "hole_barrier_ev": 4.191}, "dielectric_dependent_pbe0_at_rest": {"electron_barrier_ev": 3.156, "hole_barrier_ev": 6.387}}, "partly_crystallised_but_counted_with_the_rest": {"stacks": "0 of 16", "cells_of_the_glass": "0 of 6"}, "estimate_for_four_sheets": {"how": "No such stack was calculated. Four free sheets' edges are placed by the potentials at their outermost sheet's atoms, in the monolayer's line-up. They are from a 6×6 k-mesh, which can widen the gap by about 0.1 eV.", "electron_barrier_ev": 3.057, "hole_barrier_ev": 5.967, "channel_gap_ev": 1.36}, "definitions": "The barrier for holes is the channel's valence edge less the insulator's, and that for electrons is the insulator's conduction edge less the channel's. By our own rule, the glass's valence edge passes over one filled level for every 20 anions, which in oxides usually puts it 0.2 to 0.7 eV under the highest, and with nitrogen can put it further. Its conduction edge passes over up to as many empty levels that are spread over fewer than ten atoms.", "run_times": ["r²SCAN and HSE06 on the channel in our DFT code, 2 runs (3 to 12 atoms): 17 to 235 s each on 16 vCPUs (AMD EPYC, Intel Xeon).", "melt, quench and vibrations of the glass with PET-MAD, 6 runs (130 atoms): 1,594 to 1,760 s each on 4 vCPUs (Intel Xeon).", "r²SCAN relaxation of the glass in our DFT code, 6 runs (130 atoms): 505 to 1,236 s each on 16 vCPUs (AMD EPYC, Intel Xeon).", "levels of the glass in our DFT code, once with HSE06 and twice with dielectric-dependent PBE0, 6 runs (130 atoms): 222 to 370 s each on 16 vCPUs (AMD EPYC, Intel Xeon).", "melt and quench of the film with PET-MAD, 16 runs (192 atoms): 2,546 to 3,431 s each on 4 vCPUs (AMD EPYC).", "relaxation of the sheet on the film with PET-MAD and D3, 16 runs (228 atoms): 662 to 949 s each on 4 vCPUs (AMD EPYC).", "r²SCAN+rVV10 relaxation of the stack in our DFT code, 16 runs (228 atoms): 92 to 253 s each on 16 vCPUs (AMD EPYC, Intel Xeon)."]}